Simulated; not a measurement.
{"formula": "Ca2Au3Sn", "space_group": "Pmm2", "property": "optical response and colour of a metal", "method": {"name": "r²SCAN", "program": "dft", "known_error": "In our tests on 21 metals, its reflectance near 633 nm missed the measured one by 4 percentage points in the median, but by 19 to 28 in copper, TiN and AuAl₂, and in an earlier test by 38 in VN."}, "notes": ["The spectrum is that of independent particles, without local fields or spin–orbit coupling. The free electrons' damping isn't calculated, but taken as 0.1 eV. The transitions between bands are smeared by 0.1 eV, and their lifetimes, which would smooth peaks and dips, are left out.", "A reflectance is a flat surface's at normal incidence, and the colour is that of its mirror reflection in daylight. They and ε are means over polarisations. The film is free-standing and has that mean ε, and the sunlight is AM1.5G. The sphere is far smaller than the wavelength, and a value for a range is a mean over photon energy. The dip is the lowest clear local minimum from 390 to 750 nm, and its place is only rough.", "r²SCAN puts the filled d bands of Au too high, so any transitions from them begin too low, in a true metal by some tenths of an eV.", "The lowest plasmon is taken as the first energy at which ε₁ rises through zero with an ε₂ under 2, or under 5 if that zero is sharp. The strongest peak of energy loss can lie far higher. Over 8 eV ε₁ often grazes zero, so the plasmon can be many eV wide, and another zero could have counted. Its energy hasn't been tested against measurement."], "structure": {"cell": {"a": 3.58, "b": 4.762, "c": 8.194}, "sites": [["Ca", "1a", 0, 0, 0], ["Ca", "1b", 0, 0.5, 0.4515], ["Au", "1c", 0.5, 0, 0.3123], ["Au", "1c", 0.5, 0, 0.6493], ["Au", "1d", 0.5, 0.5, 0.1353], ["Sn", "1d", 0.5, 0.5, 0.8003]], "relaxed_in": "r²SCAN", "starting_structure": "a guess, made by putting other elements into a known structure and scaling its cell"}, "values": {"unscreened_plasma_energy_of_free_electrons_eV": 4.96, "least_unscreened_plasma_energy_over_polarisations_eV": 4.65, "polarisation_of_plasmon_and_onset": "along a", "lowest_plasmon_eV": 10.81, "interband_onset_eV": null, "reflectance_percent": {"450 nm": 52, "550 nm": 47, "633 nm": 47, "650 nm": 48}, "permittivity_at_633_nm": {"ε1": 0.88, "ε2": 12}, "dip_in_reflectance": {"wavelength_nm": 530, "reflectance_percent": 47}, "interband_ε2": {"0.5 eV": 22, "0.75 eV": 19, "1 eV": 31, "1.25 eV": 30, "1.5 eV": 17, "2 eV": 13, "3 eV": 9.0, "5 eV": 6.1}, "colour_CIELAB": {"L*": 74, "a*": 2, "b*": -3, "C*": 4}, "sunlight_absorbed_by_an_opaque_piece_percent": 38, "daylight_through_a_10_nm_film_percent": 33, "width_of_hyperbolic_range_eV": 0.0, "absorption_of_a_small_sphere_in_water_um2_per_um3": {"400 to 700 nm": 23, "700 to 1350 nm": 8.4}, "mean_interband_ε2_from_800_to_2500_nm": 24}, "ground_state": {"method": "r²SCAN", "program": "dft", "energy_above_hull_meV_per_atom": 29, "magnetic_order": "none"}, "notes_on_the_results": {"notes": ["The free electrons' plasma energy is 4.96 eV (5.5 along a, 4.7 along b and 4.6 along c). The plasmon is given for light polarised along a, where the crystal conducts best. That polarisation's ε₁ first rises through zero at 2.01 eV, but with an ε₂ of 3.6 that is too damped to count as a plasmon. With such a loss a zero counts only if its width is under a fifth of its energy, and this one's width is 1.25 eV. The lowest zero that is sharp, or has little loss, is the plasmon at 10.81 eV.", "Up to 8 eV, the mean ε₂ of the transitions between bands has local peaks of 32 at 1.1 eV, 15 at 2.1 eV and 7.6 at 4.3 eV. For light polarised along a, the ε₂ of the transitions between bands is already over 1 at 0.3 eV, the lowest energy that is looked at, so no onset is given. A clear window, in which it stays under 1 just above the plasmon, is looked for only where the plasmon lies under 5 eV.", "At 633 nm, by axis, ε is −0.30 + 3.4i along a, 10 + 23i along b and −7.0 + 10i along c. Depending on the polarisation, it reflects 28% along a, 51% along b and 61% along c, a contrast of 33 points.", "Between 0.5 and 5 eV, a small sphere of it in water absorbs with its most prominent peak at 1.75 eV, where its cross-section for each volume is 33 μm² per μm³ and ε is −3.5 + 2.3i for the polarisation that absorbs most. By 5 eV that cross-section has risen further, to 72. The sphere's plasmon needs ε₁ near −3.5 and a small ε₂.", "From 1.67 eV to 3.19 eV, ε₁ is negative for one polarisation and positive for another, and that is the widest of several such stretches. But to count as hyperbolic it has to be larger in size than ε₂ in both, and no such range is 0.05 eV wide. Within that stretch it comes nearest at 2.72 eV, where ε is 6.8 + 8.4i along a, −8.3 + 12i along b and −5.9 + 7.3i along c."]}, "run_times": {"this_property": ["r²SCAN single point with independent-particle optics (6 atoms, 432 k-points, 216-point k-mesh for the optics, 97 bands, k·p interpolation between the k-points): 99 s on 4 vCPUs (AMD EPYC)."]}}